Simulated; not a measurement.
{"step": "CH3NH2* → CH2NH2* + H*", "face": "Al₃Ti(110)", "about": "Part of a network of reactions for the thermal atomic layer deposition of Al3Ti on itself. The slab was cut from the crystal at rev-vdW-DF2's lattice (a = 3.833, c = 8.610 Å), and is 8.1 Å thick, with its lowest 57% of atoms held and Al outermost. In rev-vdW-DF2 it had the lowest surface energy of 23 endings of 9 low-index faces that aren't polar, each in its smallest cell, at chemical potentials midway between those of the film's equilibria with its two neighbouring solids. In rev-vdW-DF2's tests of this slab with Cl, CO and an adatom, a finer k-mesh than the energies' moved an energy of adsorption by up to 0.03 eV (1.9%), a wider cell (where the site was the same) by 0.007 eV (0.5%), and more held layers by 0.07 eV (4.5%), where the percentages are of those energies' mean size.", "method": "Plane-wave PAW DFT in our DFT code. rev-vdW-DF2 made the structures and vibrations, from starts that learned potentials proposed, and r²SCAN+rVV10, optB88-vdW and RPBE are single points on those structures. optB88-vdW is close kin to rev-vdW-DF2, so their agreement shows little, and RPBE has no dispersion, so it binds large fragments too weakly. A star marks what is adsorbed. Each fragment is alone in its cell on a clean face, where a film that grows is crowded and rough. Energies are electronic, with no zero-point energy unless they say so. The slab is Al66Ti18, with its lowest 48 atoms held, in a cell of 1.40 nm² by 25 Å, with a dipole correction. Its k-mesh is 2×2 shifted for structures and 3×3 shifted for energies, which are extrapolated from a Gaussian smearing of 0.2 eV. Each energy had a search for lower electronic states. rev-vdW-DF2's also tested for a magnet, and the other methods have spin only where it found one. Wavenumbers are with the slab held still, so by the reduced mass the stretch of a bond to one of its atoms is too low, by up to about half where that atom is much the lighter. Reactants and products are each at their lowest found, and apart, from runs that aren't among those timed here. Free molecules and solids were relaxed in rev-vdW-DF2 too, in cells and meshes of their own, and each method has one cutoff for them and the slab. Atoms count as bonded within 1.22 times the sum of their covalent radii plus 0.1 Å, and hollows of different stacking aren't told apart.", "search": "The learned potential PET-MAD began 18 scans and 40 guesses with the bonds half made, and refined the lowest, which it also tried at 24 other places. Another learned potential climbed from 32 copies of the lowest tops. DFT tried 2 of the lowest paths, and a lower one may exist. Moves between sites and conformers are taken to be faster than the step. One calculator jumped between all these structures, which is the likely cause of any warning on its trajectory's energy.", "known_errors": ["Against 15 barriers of small molecules on Ru, Rh, Ir and NiAl, derived from measurements (three are those of functionals that match molecular beams, one of them RPBE), the mean absolute error was 0.41 eV (46% of the mean size) in rev-vdW-DF2, 0.50 (55%) in r²SCAN+rVV10, 0.35 (39%) in optB88-vdW and 0.16 (18%) in RPBE. On average rev-vdW-DF2 put the 7 from the gas 0.56 eV (77%) too low, the 5 splittings on the surface 0.29 eV (31%) too low and the 3 recombinations 0.28 eV (22%) too high. In rev-vdW-DF2, 29 differences between them of over 0.2 eV (0.87 on average) were 58% off, and 86% had the right sign. So rev-vdW-DF2 missed our pass mark (0.2 eV and 25%, with differences under 50% off and 85% right in sign). RPBE met it. Trends between faces are barely tested. No measured case had a halogen, a precursor or a large ligand, or was on Mo or a silicide.", "A random 162 steps were searched again on PET-MAD alone, about three times as hard and from another seed. In rev-vdW-DF2 its top was over 0.1 eV lower (about 14% of a typical barrier) in 24, and that much higher in 11. Only 10 of the lower ones were converged saddles that lead to the products, and those were at most 0.5 eV lower.", "As a test of the program alone, VASP made r²SCAN+rVV10 single points on the same structures for 1099 steps of smaller fragments without spin. Its barriers differed from our DFT code's by a mean 0.004 eV (0.6% of their mean size), and by at most 0.03."], "outcome": "The top is a saddle that was converged on DFT's forces, with a negative curvature along its mode. DFT relaxations from its two sides gave the structures before and after it. Those could stop at 0.05 eV/Å, so either may be a shelf and no true minimum.", "top_above_the_reactants_eV": {"rev-vdW-DF2": 1.67, "r²SCAN+rVV10": 1.74, "optB88-vdW": 1.73, "RPBE": 1.81, "range": "0.14 eV, 8% of their mean size (0.07 eV without RPBE)"}, "top_above_the_free_molecule_eV": {"rev-vdW-DF2": 0.63, "r²SCAN+rVV10": 0.59, "optB88-vdW": 0.66, "RPBE": 1.24, "range": "0.65 eV, 83% of their mean size (0.07 eV without RPBE)", "signs": "agree"}, "reaction_energy_eV": {"rev-vdW-DF2": 0.38, "r²SCAN+rVV10": 0.41, "optB88-vdW": 0.36, "RPBE": 0.57, "range": "0.21 eV, 49% of their mean size (0.05 eV without RPBE)", "signs": "agree"}, "rates": {"about": "By transition-state theory, at kT/h over the highest in free energy of the top and the two sides, with no tunnelling, diffusion or count of equivalent paths. Where two fragments meet, a constant is per site, and is to be multiplied by both coverages. The adsorbate's atoms vibrate harmonically on a rigid slab, with imaginary modes and those under 50 cm⁻¹ raised to that, which understates the entropy of what is loosely bound.", "°C": [200, 300, 400], "forward": {"rev-vdW-DF2_zero_point_change_to_the_top_eV": -0.19, "rev-vdW-DF2_prefactor_over_the_top_at_300_°C_per_s": "1.7e+12", "log10_rate_constant_per_s": {"rev-vdW-DF2": [-3.7, -0.9, 1.1], "r²SCAN+rVV10": [-4.4, -1.4, 0.6], "optB88-vdW": [-4.2, -1.3, 0.7], "RPBE": [-5.2, -2.1, 0.1], "range": [1.5, 1.2, 1.0], "range_without_RPBE": [0.7, 0.5, 0.5]}}, "backward": {"rev-vdW-DF2_zero_point_change_to_the_top_eV": -0.03, "rev-vdW-DF2_prefactor_over_the_top_at_300_°C_per_s": "2.1e+13", "log10_rate_constant_per_s": {"rev-vdW-DF2": [-0.2, 2.2, 3.9], "r²SCAN+rVV10": [-0.6, 1.9, 3.7], "optB88-vdW": [-0.9, 1.7, 3.5], "RPBE": [0.4, 2.8, 4.4], "range": [1.3, 1.1, 0.9], "range_without_RPBE": [0.7, 0.5, 0.4]}}, "from_the_gas": {"about": "Of an ideal gas that is trapped at every collision, and then either leaves or takes this step, on 15 sites a nm².", "collisions_per_site_and_s_at_10_Pa": [14000.0, 13000.0, 12000.0], "log10_chance_per_collision": {"rev-vdW-DF2": [-9.9, -8.8, -8.0], "r²SCAN+rVV10": [-9.6, -8.5, -7.8], "optB88-vdW": [-10.3, -9.2, -8.3], "RPBE": [-16.4, -14.2, -12.6], "range": [6.8, 5.7, 4.8], "range_without_RPBE": [0.7, 0.7, 0.5]}}}, "in_rev-vdW-DF2": {"apart": {"CH3NH2*": "N to 1 Al", "CH2NH2*": "C to 1 Al; N to 1 Al", "H*": "H to 2 Al and 1 Ti"}, "along_the_path": {"before": {"eV_against_the_top_on_the_structures_mesh": -1.63, "parting_C1–H3_Å": 1.1, "bonded": "N to 1 Al"}, "top": {"eV_against_the_top_on_the_structures_mesh": 0.0, "parting_C1–H3_Å": 1.52, "bonded": "C to 1 Al; H to 1 Al; N to 1 Al"}, "after": {"eV_against_the_top_on_the_structures_mesh": -1.57, "parting_C1–H3_Å": 2.42, "bonded": "C to 1 Al; H to 2 Al and 1 Ti; N to 1 Al"}}, "at_the_top": {"bonds_to_the_slab_Å": {"C1–Al(s)": [2.38], "H3–Al(s)": [1.72], "N5–Al(s)": [2.09]}, "own_bonds_Å": {"C1–H2": 1.1, "C1–H4": 1.1, "C1–N5": 1.48, "N5–H6": 1.03, "N5–H7": 1.02}, "bader_charge_e": -0.8, "bader_charges_e": {"C1": -0.02, "H2": 0.04, "H3": -0.42, "H4": 0.04, "N5": -1.19, "H6": 0.38, "H7": 0.38}, "work_function_eV": {"clean": 4.3, "with_it": 3.65}, "largest_move_of_a_slab_atom_Å": 0.12, "wavenumbers_cm-1": "1349i 75 106 152 284 367 561 626 841 920 986 1031 1056 1256 1386 1540 1570 2964 3042 3336 3406", "structure_Å": "C1 0.00 0.00 2.16; H2 -0.02 -0.94 2.72; H3 0.06 -0.76 0.85; H4 -0.70 0.72 2.62; N5 1.37 0.55 2.04; H6 1.39 1.56 2.23; H7 2.03 0.11 2.69; Al(s) -0.92 0.37 -0.01; Al(s) 1.97 0.34 0.05"}}, "notes": ["No barrier was sought between the gas and its adsorbed state."], "notes_on_the_results": {"doubts": ["The minimum just after the top lies 0.28 eV below the products apart, so the way back from there is that much higher."]}, "run_times": ["a search for a fragment's poses with the learned potential PET-MAD (91 atoms): 120 s on 16 vCPUs (AMD EPYC).", "a search for a step's saddles with the learned potential PET-MAD (91 atoms): 865 s on 16 vCPUs (AMD EPYC).", "rev-vdW-DF2 search for a saddle and its ends in our DFT code, with the learned potential PET-MAD choosing the steps (91 atoms): 556 s on 16 vCPUs (AMD EPYC).", "rev-vdW-DF2 relaxation of a slab in our DFT code (84 atoms): 22 s on 16 vCPUs (AMD EPYC).", "rev-vdW-DF2 single point on a slab in our DFT code, with a search for lower electronic states, 3 runs (84 to 91 atoms): 16 to 236 s each on 16 vCPUs (AMD EPYC).", "r²SCAN+rVV10 single point on a slab in our DFT code, with a search for lower electronic states, 2 runs (84 to 91 atoms): 87 to 290 s each on 16 vCPUs (AMD EPYC, Intel Xeon).", "optB88-vdW single point on a slab in our DFT code, with a search for lower electronic states, 2 runs (84 to 91 atoms): 23 to 66 s each on 16 vCPUs (AMD EPYC, Intel Xeon).", "RPBE single point on a slab in our DFT code, with a search for lower electronic states, 2 runs (84 to 91 atoms): 21 to 59 s each on 16 vCPUs (AMD EPYC).", "searches for saddles and their ends with a learned potential, and not DFT (91 atoms): 7 s on one shared H100.", "rev-vdW-DF2 force constants of an adsorbate by finite differences in our DFT code, 2 runs (91 atoms): 228 to 327 s each on 16 vCPUs (AMD EPYC)."]}